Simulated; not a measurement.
{"formula": "BaPtCl5", "space_group": "C2/c", "property": "magnetic ground state among collinear orders", "method": {"name": "r²SCAN+rVV10", "program": "dft", "known_error": "On insulators without a U in our tests, it told rightly whether a magnet has a net moment or is an antiferromagnet in 124 of 135, missed measured ordered moments by 0.4 μB on average, and gave an order to 9 of 22 that really have none. Its competing phases and elements may have used any of our builds. Put on one zero, their energies agreed within 0.13 meV per atom in nine of ten, but about one magnetic run in fifty ended in another state."}, "notes": ["The moments are spins alone, and a site's is that within a sphere whose radius is about 0.4 of its atom's shortest bond.", "The ground state leaves out spin–orbit coupling, which may narrow its gap."], "caution": "Some of these results are doubtful; see the notes after them.", "values": {"magnetic_order": "antiferromagnetic", "kind_of_order_is_decided_in_this_method": true, "net_moment_μB_per_formula_unit": 0.0, "site_moments_μB": {"Pt": [0.2, -0.2]}, "list_of_orders": [{"order": "the ground state's order (spins opposed in all of the Pt–Pt pairs at 5.26 Å)", "energy_meV_per_magnetic_atom": -11.6}, {"order": "no moments", "energy_meV_per_magnetic_atom": 0}]}, "structure": {"cell": {"a": 10.991, "b": 6.533, "c": 10.527, "beta": 114.21}, "sites": [["Ba", "4e", 0, 0.4851, 0.25], ["Pt", "4a", 0, 0, 0], ["Cl", "4e", 0, 0.9771, 0.25], ["Cl", "8f", 0.1247, 0.2983, 0.5495], ["Cl", "8f", 0.1888, 0.1972, 0.1143]], "relaxed_in": "r²SCAN+rVV10", "starting_structure": "a calculated one from the Alexandria database"}, "ground_state": {"method": "r²SCAN+rVV10", "program": "dft", "energy_above_hull_meV_per_atom": 37}, "notes_on_the_results": {"notes": ["By their coarse meshes of k-points, the list's energies can be several meV off.", "The crystal's relaxation moved far from the starting structure.", "The crystal's strongest bonds, judged by their lengths, formed layers before its relaxation, and now form a three-dimensional network.", "Spins are opposed in all of the Pt–Pt pairs at 5.26 Å and in all at 6.39 Å. The spins form alternating (1 0 −1) layers, 4.5 Å apart. The pairs that Cl bridges at over 140° are Pt–Cl–Pt at 5.26 Å (173°), all opposed.", "This is the lowest state found from 14 collinear starts. The list's distances and energies, per Pt, are from rougher runs with fewer k-points, on the structure relaxed from parallel spins. With the full k-points, and relaxed only where that promised a gain, this state lies 17.0 meV per Pt below the state without moments. Relaxing this order promised next to no gain, so its structure is the one to which the parallel start relaxed. In the list, the state at 0 is a metal.", "Its bands and formation energy have no values with spin–orbit coupling, since the further runs for that didn't find the crystal's gap again, even without the coupling.", "The sizes of their spin moments in μB with the coupling, and in brackets without it, are: Pt 0.16 (0.18).", "In r²SCAN+rVV10, a gap as narrow as this crystal's is often half the real one, or less."]}}